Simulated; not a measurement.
{"formula": "C9H16N2O3", "space_group": "P-1", "property": "relaxed structure and formation energy", "method": {"name": "r²SCAN+rVV10", "program": "dft", "known_error": "On molecular and organic crystals with hydrogen in our tests, none with a Hubbard U, it put 14 formation energies 0.1 eV per atom below their measured enthalpies, and made volumes 5% too small, on average. Its competing phases and elements may have used any of our builds. Put on one zero, their energies agreed within 0.13 meV per atom in nine of ten, but about one magnetic run in fifty ended in another state."}, "notes": ["The hull is built from a list of measured and predicted phases of these elements, in the same method. Most of those were relaxed by a learned potential and then loosely by DFT, which in a few left the potential's cell as it was.", "The formation energy leaves out zero-point energy, which matters with so much hydrogen.", "The cohesive energy is relative to free atoms, and not to free molecules.", "An organic compound can lie far above the hull and still keep, since its bonds change only over high barriers.", "The groups are judged by their atoms' distances, and leave out bonds to metals.", "A label such as C1 counts that element's sites, in the structure's order.", "The formation energy is relative to graphite, H₂ molecules, O₂ molecules and N₂ molecules.", "Our list of phases has no other structure of this formula, so none was compared.", "In a crystal of molecules, the gap in r²SCAN+rVV10 was typically 35 to 45% narrower than by G₀W₀ in our tests."], "values": {"formation_energy_eV_per_atom": -0.338, "energy_above_hull_meV_per_atom": 127, "cohesive_energy_eV_per_atom": 4.5, "band_gap_eV": 4.35, "gap_is_direct": true, "least_direct_gap_eV": 4.35, "density_g_per_cm3": 1.37, "volume_Å3_per_atom": 8.06, "magnetic_order": "none", "covalent_groups_of_non_metals_per_formula_unit": {"C9H16N2O3": 1}, "dimensions_of_bonding": 0, "is_polar": false, "nearest_neighbours_Å": {"H–O": 0.98, "C–H": 1.09, "C–O": 1.23, "C–N": 1.34}, "neighbours": {"C1": "1 O at 1.23 Å, 1 N at 1.36 Å (O–C–N 122°) and 1 C at 1.53 Å", "C2": "2 H at 1.09 and 1.10 Å (106° apart) and 2 C at 1.52 and 1.53 Å (C–C–C 113°)", "C3": "1 O at 1.23 Å and 2 N at 1.34 and 1.42 Å", "C4 and C8": "3 H at 1.09 Å and 1 C at 1.52 to 1.53 Å", "C5": "1 O at 1.41 Å and 3 C at 1.53 Å", "C6 and C9": "3 H at 1.09 Å and 1 N at 1.46 Å", "C7": "1 H at 1.10 Å, 1 N at 1.47 Å and 2 C at 1.53 Å", "H1, H2, H3, H5, H6, H7, H8, H9, H10, H11, H12, H13, H14, H15 and H16": "1 C at 1.09 to 1.10 Å", "H4": "1 O at 0.98 Å, facing 1 O at 1.80 Å (O–H···O 165°)", "O1 and O2": "1 C at 1.23 Å", "O3": "1 H at 0.98 Å and 1 C at 1.41 Å", "N1 and N2": "3 C at 1.34 to 1.47 Å"}, "lowest_mixture_of_other_formulas": [{"formula": "NH3·H2O", "space_group": "Pbca", "share_of_atoms": 0.467, "formation_energy_eV_per_atom": -0.675}, {"formula": "C", "share_of_atoms": 0.267}, {"formula": "CH4", "space_group": "I-43m", "share_of_atoms": 0.167, "formation_energy_eV_per_atom": -0.258, "structure_is_from": "the Materials Project"}, {"formula": "H2O", "space_group": "R-3", "share_of_atoms": 0.1, "formation_energy_eV_per_atom": -1.067, "structure_is_from": "the Materials Project"}], "energy_above_that_mixture_meV_per_atom": 127}, "structure": {"cell": {"a": 5.662, "b": 7.973, "c": 11.587, "alpha": 84.53, "beta": 78.19, "gamma": 71}, "sites": [["C", "2i", 0.0181, 0.1383, 0.3094], ["C", "2i", 0.0883, 0.4555, 0.6676], ["C", "2i", 0.1294, 0.6963, 0.866], ["C", "2i", 0.1552, 0.27, 0.7247], ["C", "2i", 0.217, 0.7364, 0.6165], ["C", "2i", 0.2564, 0.0478, 0.1123], ["C", "2i", 0.2787, 0.5509, 0.675], ["C", "2i", 0.4327, 0.8152, 0.6082], ["C", "2i", 0.485, 0.4323, 0.8537], ["H", "2i", 0.0329, 0.1992, 0.7054], ["H", "2i", 0.1029, 0.4643, 0.2915], ["H", "2i", 0.0832, 0.4475, 0.5748], ["H", "2i", 0.1492, 0.8369, 0.4621], ["H", "2i", 0.13, 0.2736, 0.8206], ["H", "2i", 0.1916, 0.9507, 0.0781], ["H", "2i", 0.3262, 0.1248, 0.0387], ["H", "2i", 0.3519, 0.193, 0.6901], ["H", "2i", 0.4052, 0.9804, 0.1624], ["H", "2i", 0.3807, 0.9474, 0.5667], ["H", "2i", 0.391, 0.3638, 0.9254], ["H", "2i", 0.3945, 0.6628, 0.2121], ["H", "2i", 0.3948, 0.2689, 0.4453], ["H", "2i", 0.3975, 0.5106, 0.1091], ["H", "2i", 0.4673, 0.4731, 0.6301], ["H", "2i", 0.4725, 0.827, 0.6947], ["O", "2i", 0.1223, 0.7044, 0.9718], ["O", "2i", 0.1651, 0.0119, 0.354], ["O", "2i", 0.169, 0.7224, 0.504], ["N", "2i", 0.0492, 0.1698, 0.1903], ["N", "2i", 0.2991, 0.5682, 0.7971]], "relaxed_in": "r²SCAN+rVV10", "before_relaxation": {"source": "a measured one from the Crystallography Open Database", "space_group": "P-1", "cell": {"a": 5.799, "b": 8.02, "c": 11.532, "alpha": 84.05, "beta": 77.38, "gamma": 70.7}, "sites": [["C", "2i", 0.0074, 0.1415, 0.3085], ["C", "2i", 0.0938, 0.4607, 0.6675], ["C", "2i", 0.1344, 0.6946, 0.8663], ["C", "2i", 0.1553, 0.2766, 0.7236], ["C", "2i", 0.2227, 0.7362, 0.6177], ["C", "2i", 0.2418, 0.0516, 0.1117], ["C", "2i", 0.2798, 0.5526, 0.675], ["C", "2i", 0.4321, 0.8126, 0.6096], ["C", "2i", 0.4816, 0.4345, 0.8521], ["H", "2i", 0.0295, 0.2236, 0.7162], ["H", "2i", 0.0741, 0.4677, 0.2924], ["H", "2i", 0.089, 0.4538, 0.5829], ["H", "2i", 0.155, 0.8222, 0.4705], ["H", "2i", 0.1566, 0.2827, 0.8079], ["H", "2i", 0.1847, 0.9595, 0.0893], ["H", "2i", 0.2974, 0.1161, 0.04], ["H", "2i", 0.3197, 0.2042, 0.6831], ["H", "2i", 0.3805, 0.997, 0.1532], ["H", "2i", 0.3879, 0.9312, 0.5719], ["H", "2i", 0.3972, 0.3722, 0.916], ["H", "2i", 0.4069, 0.6498, 0.2074], ["H", "2i", 0.415, 0.2637, 0.438], ["H", "2i", 0.4212, 0.5096, 0.1148], ["H", "2i", 0.4471, 0.4798, 0.6325], ["H", "2i", 0.459, 0.8198, 0.6897], ["O", "2i", 0.1278, 0.7019, 0.9712], ["O", "2i", 0.1514, 0.0185, 0.3524], ["O", "2i", 0.1796, 0.7232, 0.5046], ["N", "2i", 0.0387, 0.1732, 0.1894], ["N", "2i", 0.2983, 0.5684, 0.797]]}}, "measured": ["Measured at 123 K: a = 5.799 Å, b = 8.020 Å, c = 11.532 Å, α = 84.05°, β = 77.38° and γ = 70.70° (Wrigstedt et al., The Journal of organic chemistry, 2016; COD 4036778). The relaxed volume is 2.0% smaller. In the measured cell, the relaxed fractional coordinates put every atom but H within 0.09 Å of its measured place, and every H within 0.24 Å. A measured place of H is often rough, above all where it was found with X-rays, which hardly see H and put it too near the atom that it is bonded to."], "notes_on_the_results": {"notes": ["DFT reaches this structure both by itself and after a learned potential has taken the relaxation's first steps. No distortion of lower symmetry was looked for, except any that an order of spins or orbitals brings, so the crystal may be unstable against one.", "The strongest bonds, judged by their lengths, form separate C₉H₁₆O₃N₂ groups, and the shortest contact between those is H–O at 1.80 Å. Between atoms other than H it is O–O at 2.75 Å.", "No moments survive from a start with parallel spins.", "The band gap is direct, at the zone-boundary point k = (0.5, 0.5, 0). The conduction bands are as low at a point near k = (0.4, 0.24, −0.14), to within 0.01 eV. Here k is in the reciprocal axes of the conventional cell."]}, "run_times": {"relaxation_and_ground_state": ["The learned potential PET-MAD, first guess at the structure, which DFT may not use (60 atoms): 41 s on 4 vCPUs (AMD EPYC).", "r²SCAN+rVV10 single point, 2 runs (60 atoms, 24 k-points, spin-polarised): 10 to 12 s each on 16 vCPUs (AMD EPYC).", "r²SCAN+rVV10 relaxation, 3 runs (60 atoms): from 22 s (100 k-points, 2 steps) to 32 s (24 k-points, 14 steps) on 16 vCPUs (AMD EPYC), summing to 78 s.", "r²SCAN+rVV10 single point with band energies, 3 runs (60 atoms, 24 k-points): from 9 s (bands at 15 k-points) to 20 s (bands at 111 k-points) on 16 vCPUs (AMD EPYC), summing to 46 s.", "Together these used 42 vCPU-minutes."]}}